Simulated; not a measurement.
{"formula": "CsAl(SO4)2", "space_group": "P-3m1", "property": "Seebeck coefficient against doping and temperature", "of": {"carriers": "electrons"}, "method": {"name": "Boltzmann equation at a constant relaxation time, on HSE06's bands with spin–orbit coupling, as our own script fitted them to its levels and r²SCAN's", "program": "The DFT code and BoltzTraP2 26.3.1", "known_error": "In our only tests with gaps over 1 eV in r²SCAN, on three oxides and TiCoSb, whose gaps reach 2.2 eV, it fell short of all 14 measured coefficients, typically by a third. Our checks add no k-points between the lines that a note describes, so a value can occasionally be off by several times what they show, above all where many bands cross near an edge, as in a supercell."}, "notes": ["Each mass is that of one parabolic band with as many electrons and the same conductivity or Seebeck coefficient.", "The values without an axis are for grains of all orientations side by side.", "While one sign of carrier conducts, the coefficient depends on how the relaxation time changes with energy, and not on its length. The second set of values has scattering in proportion to the density of states, which in doped crystals missed measurements by more, nearly always falling short, and sometimes had the wrong sign.", "The highest power factor is sought among the dopings of 10¹⁷ to 10²¹ per cm³ that give the coefficient the carriers' own sign, and leave the Fermi level within 0.5 eV of the gap.", "Doping only moves the Fermi level in the static crystal's bands, which is crude at 10²¹ per cm³. Phonon drag and polarons are left out, and whether the crystal can be so doped or so heated isn't calculated.", "The remaining notes are on the crystal's structure and ground state.", "The gap in r²SCAN is typically 20 to 30% too narrow, by our tests."], "caution": "Some of these results are doubtful; see the notes after them.", "structure": {"cell": {"a": 5.01, "c": 8.535}, "sites": [["Cs", "1a", 0, 0, 0], ["Al", "1b", 0, 0, 0.5], ["S", "2d", "1/3", "2/3", 0.3111], ["O", "2d", "1/3", "2/3", 0.1412], ["O", "6i", 0.1731, 0.8269, 0.3687]], "relaxed_in": "r²SCAN", "starting_structure": "a calculated one from the Materials Cloud three-dimensional crystals database, as copied in the data set Massive Atomic Diversity"}, "values": {"net_doping_per_cm3": [1e+18, 1e+19, 1e+20, 1e+21], "seebeck_coefficient_microvolt_per_K": {"300 K": [-407, -215, -70, null], "600 K": [-497, -301, -126, null], "900 K": [-550, -353, -168, null]}, "seebeck_coefficient_with_scattering_by_density_of_states_microvolt_per_K": {"300 K": [-363, -175, -46, null], "600 K": [-450, -256, -90, null], "900 K": [-502, -305, -126, null]}, "seebeck_coefficient_by_axis_microvolt_per_K": {"a": {"300 K": [-407, -215, -70, null], "600 K": [-497, -301, -126, null], "900 K": [-550, -353, -169, null]}, "c": {"300 K": [-407, -215, -70, null], "600 K": [-496, -301, -126, null], "900 K": [-549, -352, -168, null]}}, "conductivity_over_relaxation_time_1e18_per_ohm_m_s": {"300 K": [0.055, 0.54, 5.3, null], "600 K": [0.053, 0.53, 5.2, null], "900 K": [0.052, 0.52, 5.1, null]}, "conductivity_over_relaxation_time_by_axis_1e18_per_ohm_m_s": {"a": {"300 K": [0.056, 0.56, 5.4, null], "600 K": [0.055, 0.55, 5.3, null], "900 K": [0.054, 0.53, 5.2, null]}, "c": {"300 K": [0.052, 0.52, 5.0, null], "600 K": [0.05, 0.5, 4.9, null], "900 K": [0.049, 0.49, 4.8, null]}}, "fermi_level_above_the_conduction_band_bottom_eV": {"300 K": [-0.06, 0.01, 0.15, null], "600 K": [-0.17, -0.04, 0.13, null], "900 K": [-0.3, -0.12, 0.11, null]}, "conductivity_mass_in_electron_masses": {"300 K": [0.52, 0.52, 0.54, null], "600 K": [0.53, 0.53, 0.54, null], "900 K": [0.54, 0.54, 0.55, null]}, "seebeck_mass_in_electron_masses": {"300 K": [0.51, 0.51, 0.52, null], "600 K": [0.51, 0.51, 0.52, null], "900 K": [0.52, 0.52, 0.52, null]}, "highest_power_factor_over_relaxation_time_1e10_W_per_m_K2_s": {"300 K": 3.0, "600 K": 8.3, "900 K": 15}, "doping_at_that_power_factor_per_cm3": {"300 K": 3e+19, "600 K": 9e+19, "900 K": 2e+20}, "seebeck_coefficient_at_that_power_factor_microvolt_per_K": {"300 K": -132, "600 K": -134, "900 K": -137}, "gap_of_these_bands_eV": 7.56}, "ground_state": {"method": "r²SCAN", "program": "dft", "energy_above_hull_meV_per_atom": 31, "magnetic_order": "none"}, "notes_on_the_results": {"notes": ["The bands are r²SCAN's, corrected by a fit to HSE06's own levels at 43 k-points. Near the edges the fit misses a point that is left out of it by about 1 meV, on average.", "The bands have a gap of 7.56 eV, against a gap of 6.40 eV in r²SCAN with spin–orbit coupling.", "Within 0.3 eV of their bottom, the conduction bands have minima at Γ (one valley).", "The sums count the calculated bands' states within 1.2 eV of the band edges, with BoltzTraP2's limit on the Fermi function's argument (fd._FD_XMAX) set to 60. For the second set, our script finds the mean squared velocity at each energy in bins of 0.005 meV, on up to eight randomly shifted k-meshes.", "BoltzTraP2 interpolated the bands from 320 k-points that symmetry leaves distinct, and misses further points near the edges by about 1 meV. The crystal's lattice planes lie up to 8.5 Å apart, so each k-point near a band edge was put on a line of 12 across the zone, at right angles to those planes. As a check, the sums were repeated with lines of half as many, and with a Fourier series that is smoother from one line to the next, each time with other random shifts. That changes the given tables of Seebeck coefficients and conductivities by 1% or less, with a coefficient's size taken as at least 86 μV/K and at most 500.", "A null Seebeck coefficient at one doping is where the Fermi level would lie over 0.5 eV beyond the gap, which wasn't calculated.", "The remaining notes are on the crystal's structure and ground state.", "The crystal lies 31 meV per atom above another structure of this formula, one from OQMD in space group P-3."]}, "run_times": {"this_property": ["r²SCAN+SOC single point with band energies, 5 runs (12 atoms, 75 k-points): from 6 s (bands at 7 k-points) to 21 s (bands at 96 k-points) on 16 vCPUs (AMD EPYC), summing to 55 s.", "Gaussian-process model of a hybrid's correction to the bands, 3 runs: 2 s each on 4 vCPUs (AMD EPYC), summing to 6 s.", "HSE06+SOC single point with band energies, 2 runs (12 atoms, 36 k-points, light settings): 78 s (bands at 16 k-points) and 84 s (bands at 20 k-points) on 16 vCPUs (AMD EPYC).", "r²SCAN+SOC single point with band energies, 2 runs (12 atoms, 75 k-points, bands at 106 k-points): 17 s each on 16 vCPUs (Intel Xeon).", "BoltzTraP2, band interpolation and Boltzmann transport, 3 runs (12 atoms, 8 bands): from 28 s (194 irreducible k-points) to 46 s (320 irreducible k-points) on 4 vCPUs (AMD EPYC), summing to 2.0 min.", "BoltzTraP2, band interpolation and search for valleys (12 atoms, 8 bands, 114 irreducible k-points): 4 s on 4 vCPUs (AMD EPYC).", "Together these used 76 vCPU-minutes."]}}